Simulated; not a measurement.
{"formula": "La5CuTi2O7S5", "space_group": "Pnma", "property": "surface energy and band edges", "of": {"face": "(0 0 1)", "termination": "S, with half a plane of La at 0.84 Å, LaS at 1.42 Å and O at 2.25 Å beneath it as cut"}, "method": {"name": "r²SCAN on a slab, with HSE06 for the band edges that are marked so", "program": "dft", "known_error": "In our tests on ten faces, ionisation energies were on average 0.4 eV off in HSE06 and 0.8 in r²SCAN, and up to 1.1 and 1.7 too low (MgO), and seven faces' affinities 0.3 and 0.4 eV off on average, and up to 0.9 and 1.2; the surface energy is untested."}, "notes": ["The band edges are the crystal's own, and leave out the face's states in the gap.", "The cut isn't flat, but goes round some atoms.", "The cut breaks 13.0 La–S (2.91 to 3.44 Å) and 2.6 Cu–S (2.36 Å) bonds per nm², besides 5.2 La–Cu (3.38 Å) contacts, for the two new faces together.", "The slab is bare and stoichiometric. A learned potential (PET-OMat) chose its cut and starting positions, from which r²SCAN relaxed it, with its middle held. A reconstruction may have been missed.", "The remaining notes are on the crystal's structure and ground state.", "r²SCAN puts Cu's and Ag's filled d levels too high, so such a compound's gap is typically 0.8 to 1.5 eV too narrow, and can close."], "structure": {"cell": {"a": 19.443, "b": 3.956, "c": 18.247}, "sites": [["La", "4c", 0.0124, 0.25, 0.1222], ["La", "4c", 0.1063, 0.25, 0.4999], ["La", "4c", 0.1953, 0.25, 0.2109], ["La", "4c", 0.318, 0.25, 0.4692], ["La", "4c", 0.4595, 0.25, 0.8029], ["Cu", "4c", 0.3578, 0.25, 0.1452], ["Ti", "4c", 0.1226, 0.25, 0.8267], ["Ti", "4c", 0.3032, 0.25, 0.8852], ["O", "4c", 0.0292, 0.25, 0.8067], ["O", "4c", 0.0737, 0.25, 0.2452], ["O", "4c", 0.2001, 0.25, 0.4021], ["O", "4c", 0.2051, 0.25, 0.8909], ["O", "4c", 0.325, 0.25, 0.7898], ["O", "4c", 0.3798, 0.25, 0.3422], ["O", "4c", 0.3938, 0.25, 0.9224], ["S", "4c", 0.0684, 0.25, 0.9671], ["S", "4c", 0.1722, 0.25, 0.7081], ["S", "4c", 0.2806, 0.25, 0.0457], ["S", "4c", 0.3699, 0.25, 0.6188], ["S", "4c", 0.4684, 0.25, 0.0944]], "relaxed_in": "r²SCAN", "starting_structure": "a measured one from the Crystallography Open Database", "slab": {"atoms": 160, "thickness_A": 36.5, "surface_cell": {"a": 3.96, "b": 19.44, "gamma": 90.0}}}, "values": {"surface_energy_J_per_m2": 0.69, "ionisation_energy_eV": 4.91, "electron_affinity_eV": 3.41, "ionisation_energy_hse06_eV": 5.4, "electron_affinity_hse06_eV": 2.96, "gap_at_face_eV": 0.84, "filled_surface_states_above_valence_top_eV": 0.45, "empty_surface_states_below_conduction_bottom_eV": 0.21, "tensile_surface_stress_averaged_over_directions_N_per_m": 0.7, "outer_atoms_move_out_from_slab_middle_A": {"S": -0.2}}, "ground_state": {"method": "r²SCAN", "program": "dft", "energy_above_hull_meV_per_atom": 0, "magnetic_order": "none"}, "run_times": {"this_property": ["The learned potential PET-OMat, first guess at the structure, which DFT may not use (80 atoms): 11 s on 4 vCPUs (AMD EPYC).", "The learned potential PET-OMat, screening and relaxations of candidate slabs, 4 runs: from 1.7 min (at most 128 atoms, 1 face) to 14 min (at most 200 atoms, 6 faces) on 16 vCPUs, summing to 22 min.", "r²SCAN relaxation in a fixed cell, 8 runs (cell with vacuum): from 42 s (80 atoms, 5 k-points, 5 steps) to 7.9 min (160 atoms, 12 k-points, 10 steps) on 16 vCPUs (Intel Xeon), summing to 25 min.", "r²SCAN single point, 16 runs: from 32 s (80 atoms, 12 k-points) to 8.5 min (160 atoms, 16 k-points, cell with vacuum) on 16 vCPUs (Intel Xeon), summing to 37 min.", "r²SCAN single point with band energies, 6 runs: from 23 s (80 atoms, 6 k-points, bands at 1 k-point) to 8.1 min (160 atoms, 6 k-points, bands at 15 k-points, cell with vacuum) on 16 vCPUs, summing to 26 min.", "HSE06 single point with band energies (80 atoms, 5 k-points, bands at 1 k-point): 61 s on 32 vCPUs (AMD EPYC).", "HSE06 single point, 4 runs (80 atoms, cell with vacuum): from 3.4 min (4 k-points) to 11 min (5 k-points) on 16 vCPUs, summing to 32 min.", "Together these used 39 vCPU-hours.", "These runs were for 4 cuts of its faces together."]}}